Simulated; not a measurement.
{"what": "The least recoil energy that knocks AlF off a surface, as in sputtering and in the ion step of plasma atomic layer etching", "surface": "bare α-Al₂O₃(0001), then modified (O replaced by 2 F: 14 in the cell, or 10.2 per nm²)", "kick": "It's given to the group AlF, led by its Al, with ligands that it shared with its neighbours, along the outward normal. All its atoms get the same velocity, whereas a real collision usually hits one. Of a recoil of the Al alone, only 59% would be the motion of the group as a whole, so its threshold could be quite different.", "series": "Other records change the material, its ending, the modifier, its coverage, the kicked atoms or the angle.", "method": "Born–Oppenheimer molecular dynamics in plane-wave PAW DFT, with r²SCAN in VASP, a cutoff of 400 eV and no dipole correction. It has Γ alone, Gaussian smearing of 0.08 eV, whose free energy it follows, and the PAW files Al, F and O.", "search": "The kicked atoms are given one common velocity, and the rest start still, at 0 K. Velocity Verlet moves them on VASP's forces, with no thermostat and a time step that keeps each move under about 0.1 Å. As bonds stretch, the electrons are solved again from spin-polarised starts, and a lower state is taken. A trial near the threshold then goes back to about where that state became the lower. The energy that it still gains is added to the outward motion of the kicked atoms and their ligands. A trial ends once the leading atom has turned back, or has come clear, with whatever it carries, by 2.5 Å more than the covalent radii's sum and at least 4 Å, or by 0.8 Å less once it's over the whole slab and pulled by under 0.2 eV/Å. One that does neither in 1.6 ps or 700 steps, or that nears the slab's next image, counts as not leaving. One that is clear counts as leaving if it has energy to spare. That is its kinetic energy along the normal, less the binding that remains and the numerical drift of the total energy, of which a hot molecule, or one with atoms that weren't kicked, is charged only its rise's share. The binding comes from the slab and the fragment calculated apart, each neutral and as it stands. Kicks are tried until one that takes it off and one that doesn't lie within 6%. That assumes that a stronger kick never does less, which can fail where the atom runs into others or can take them with it. Where that seemed likely, a weaker kick was tried too.", "limits": "This is one site and one direction, and counts only the first flight. What leaves is taken to be neutral, and the electrons stay in their lowest state that was found. Their total spin is free to change, which a real flight may be too quick for, and would then cost more. There are no vibrations, which would spread the threshold, and no spin–orbit coupling, which would lower it for a heavy open-shell atom. It isn't the ion energy at which sputtering begins, since an ion passes on only part of its energy, and that has to be turned outwards.", "check_against_measurements": "Three thresholds in r²SCAN were checked against electron-beam damage. A threshold's largest part is the energy to free an atom, which was checked by 24 elements' cohesive energies, without zero-point or spin–orbit terms. In r²SCAN those are a mean of 0.36 eV (6%) off, and the differences between elements 0.51 eV (25%), of which 94% have the right sign. The three thresholds meet the marks that were set beforehand, and those differences miss theirs, of 20%. Neither check has a surface of this sort, so it's unchecked.", "slab": "Al₅₆F₂₈O₇₀, over 137 Å². The slab was cut from the bulk crystal, with 4 Al–O₃–Al layers, of which the lowest is held. Its back is bare and relaxed. The modified layer is the lowest, in r²SCAN+rVV10 in our DFT code, of those that learned potentials proposed after 45,168 trial structures. A plasma leaves a layer that is less ordered, and often thicker. Its lattice is r²SCAN+rVV10's, from our DFT code. Its free atoms were relaxed in r²SCAN in VASP, to a largest force of 0.03 eV/Å.", "threshold_in_r²SCAN": {"eV": 18.3, "between_eV": [18.17, 19.17], "found": "where the spare energy vanishes, by interpolation", "the_Al_leaves_just_above_it_as": "AlF₃"}, "the_kicked_atoms": {"about": "In r²SCAN, before the kick. Bonds are judged by distance, up to 1.25 times the covalent radii's sum, but none is counted between a compound's cations, and only one for an H on a non-metal. Bader's charges scatter by about 0.1 e between like atoms.", "kicked_mass_Da": 46.0, "depth_of_the_Al_under_the_highest_atom_Å": 2.74, "bonds_to_the_rest_Å": {"Al–O": [1.73], "Al–F": [1.79, 1.79, 1.8], "F–Al": [1.82]}, "bonds_within_the_group_Å": {"Al–F": [1.79]}, "Bader_charges_e": {"the_kicked_Al": 2.53, "the_whole_group": 1.68, "mean_of_the_atoms_that_hold_it": {"Al": 2.54, "F": -0.86, "O": -1.63}}, "the_slab's_gap_on_these_k_points_eV": 5.37}, "frozen_removal_energy": {"about": "The energy to take the kicked atoms far away with every atom frozen, theirs and the slab's, as single points on the r²SCAN structure. The slab and the free atoms are each neutral, and each the lowest that a few starting spins led to. The other methods start from r²SCAN's electronic states, and only rVV10 has long-range dispersion. Nothing relaxes, so it's more than a desorption energy.", "eV": {"r²SCAN": 14.23, "r²SCAN+rVV10": 14.46, "PBEsol": 13.47, "RPBE": 11.74, "HSE06": 14.28}, "the_methods": "agree that it costs energy", "spread_eV": 2.72, "spread_%_of_r²SCAN's": 19.1, "moments_in_r²SCAN_μB": {"free AlF": 0, "the slab that is left": 2.0}}, "trials_in_r²SCAN": [{"kick_eV": 18.17, "outcome": "AlF₃ comes clear, but would fall back", "after_fs": 372, "steps_calculated": 182, "highest_rise_of_the_group's_centre_Å": 5.13, "binding_that_remains_eV": 0.09, "spare_eV": -0.04, "drift_of_the_total_energy_%_of_the_kick": 3.2}, {"kick_eV": 19.17, "outcome": "AlF₃ leaves", "after_fs": 325, "steps_calculated": 170, "highest_rise_of_the_group's_centre_Å": 5.61, "kinetic_energy_along_the_normal_eV": 0.43, "binding_that_remains_eV": -0.02, "spare_eV": 0.26, "drift_of_the_total_energy_%_of_the_kick": 2.7}, {"kick_eV": 20.22, "outcome": "AlF₃ leaves", "after_fs": 217, "steps_calculated": 128, "highest_rise_of_the_group's_centre_Å": 5.22, "kinetic_energy_along_the_normal_eV": 0.73, "binding_that_remains_eV": -0.07, "spare_eV": 0.59, "drift_of_the_total_energy_%_of_the_kick": 2.2}], "the_slowest_flight_that_left": {"about": "In r²SCAN, after the kick of 19.17 eV. The rise, the kinetic energy and the pull are along the normal, for the centre of mass of the kicked atoms with any ligands that hung on them, less any that have broken away. Their moment is that within the PAW spheres, which hold only part of it.", "columns": ["fs", "rise_Å", "kinetic_energy_eV", "the_cell's_potential_energy_eV", "pull_back_eV_per_Å", "moment_μB"], "rows": [[6.04, 0.53, 17.18, 1.95, 5.21, 0.0], [12.22, 1.03, 14.37, 4.36, 6.12, 0.0], [18.79, 1.51, 11.14, 6.53, 6.92, 0.0], [26.94, 2.02, 7.74, 7.59, 6.54, 0.0], [37.43, 2.54, 4.21, 7.54, 7.04, 0.0], [51.76, 3.01, 1.6, 7.46, 1.24, 0.0], [72.32, 3.51, 0.83, 9.05, 3.98, 0.0], [113.93, 4.04, 0.81, 11.7, -0.24, 0.0], [163.69, 4.52, 0.22, 13.36, -4.07, 0.0], [218.76, 5.01, 0.08, 12.85, 2.13, 0.0], [293.63, 5.5, 0.12, 11.86, 0.14, 0.0]], "hardest_pull_eV_per_Å": 7.04, "at_a_rise_of_Å": 2.5, "as_AlF₃_comes_clear": {"angle_from_the_normal_deg": 19, "kinetic_energy_of_its_sideways_motion_eV": 0.05, "kinetic_energy_of_its_rotation_and_vibration_eV": 2.21, "kinetic_energy_of_the_slab_eV": 4.21, "largest_move_of_an_atom_of_the_slab_Å": 4.09}}, "tests_of_the_method": {"The frozen removal energy in r²SCAN on a shifted 2×2 mesh": {"eV": 14.23, "difference_eV": 0.0, "difference_%": 0.0}}, "structure": {"about": "In Å, with atoms counted from 0.", "cell": [[12.576, 0.0, 0.0], [-6.288, 10.891, 0.0], [0.0, 0.0, 25.1]], "symbols": ["Al", "Al", "Al", "Al", "Al", "Al", "Al", "O", "O", "O", "O", "O", "O", "O", "O", "O", "O", "O", "O", "O", "O", "O", "O", "O", "O", "O", "O", "O", "Al", "Al", "Al", "Al", "Al", "Al", "Al", "Al", "Al", "Al", "Al", "Al", "Al", "Al", "O", "O", "O", "O", "O", "O", "O", "O", "O", "O", "O", "O", "O", "O", "O", "O", "O", "O", "O", "O", "O", "Al", "Al", "Al", "Al", "Al", "Al", "Al", "Al", "Al", "Al", "Al", "Al", "Al", "Al", "O", "O", "O", "O", "O", "O", "O", "O", "O", "O", "O", "O", "O", "O", "O", "O", "O", "O", "O", "O", "O", "Al", "Al", "Al", "Al", "Al", "Al", "Al", "Al", "Al", "Al", "Al", "Al", "Al", "Al", "O", "O", "O", "Al", "Al", "Al", "Al", "Al", "O", "F", "O", "F", "F", "F", "F", "F", "O", "F", "O", "F", "F", "F", "F", "F", "F", "F", "F", "F", "F", "F", "F", "F", "F", "F", "F", "F", "Al", "Al", "F", "F", "F", "F"], "positions": [[0.001, 0.0, 2.0], [-0.897, 4.668, 2.0], [-1.796, 9.335, 2.0], [3.594, 3.112, 2.0], [2.696, 7.78, 2.0], [8.085, 1.556, 2.0], [7.187, 6.224, 2.0], [-3.37, 9.925, 2.137], [2.019, 3.702, 2.137], [1.121, 8.369, 2.137], [6.511, 2.146, 2.137], [5.612, 6.814, 2.137], [11.002, 0.59, 2.137], [-2.472, 5.258, 2.137], [3.871, 1.453, 2.137], [2.972, 6.121, 2.137], [2.074, 10.788, 2.137], [7.464, 4.565, 2.137], [6.565, 9.233, 2.137], [-0.621, 3.009, 2.137], [-1.519, 7.677, 2.137], [1.299, 1.069, 2.137], [0.401, 5.737, 2.137], [-0.498, 10.404, 2.137], [4.892, 4.181, 2.137], [3.994, 8.848, 2.137], [9.383, 2.625, 2.137], [-4.091, 7.293, 2.137], [0.899, 2.594, 3.002], [0.001, 7.261, 3.002], [5.39, 1.038, 3.002], [4.492, 5.705, 3.002], [3.594, 10.373, 3.002], [8.984, 4.149, 3.002], [-4.49, 8.817, 3.002], [2.696, 0.518, 3.273], [1.8, 5.188, 3.273], [0.9, 9.85, 3.268], [6.286, 3.638, 3.269], [5.391, 8.294, 3.275], [10.784, 2.074, 3.261], [-2.699, 6.742, 3.271], [0.618, 4.04, 4.272], [-0.284, 8.713, 4.286], [5.112, 2.486, 4.29], [4.207, 7.158, 4.283], [9.598, 0.935, 4.271], [8.69, 5.604, 4.279], [-4.766, 10.269, 4.284], [-0.204, 1.618, 4.27], [-1.116, 6.292, 4.275], [4.283, 0.061, 4.29], [3.374, 4.735, 4.275], [2.475, 9.401, 4.286], [7.861, 3.177, 4.269], [6.974, 7.848, 4.284], [2.305, 2.113, 4.284], [1.396, 6.782, 4.281], [6.788, 0.557, 4.291], [5.886, 5.229, 4.278], [4.996, 9.893, 4.278], [10.379, 3.666, 4.269], [-3.091, 8.332, 4.283], [0.016, 0.0, 5.146], [-0.894, 4.668, 5.125], [-1.802, 9.319, 5.142], [3.594, 3.127, 5.146], [2.7, 7.766, 5.17], [8.085, 1.567, 5.124], [7.167, 6.232, 5.173], [0.919, 2.592, 5.608], [-0.01, 7.232, 5.614], [5.388, 1.041, 5.618], [4.495, 5.729, 5.634], [3.624, 10.354, 5.588], [8.968, 4.181, 5.588], [-4.5, 8.804, 5.631], [-0.623, 3.207, 6.432], [-1.5, 7.891, 6.498], [3.88, 1.66, 6.477], [2.962, 6.332, 6.476], [8.387, 0.142, 6.444], [7.45, 4.767, 6.438], [6.565, 9.453, 6.477], [1.106, 0.973, 6.49], [0.208, 5.602, 6.45], [-0.659, 10.291, 6.492], [4.689, 4.077, 6.458], [3.771, 8.742, 6.466], [9.163, 2.529, 6.429], [8.31, 7.186, 6.489], [-3.179, 9.807, 6.476], [2.204, 3.589, 6.48], [1.296, 8.233, 6.47], [6.705, 2.025, 6.512], [5.809, 6.715, 6.48], [11.202, 0.513, 6.418], [-2.275, 5.132, 6.433], [2.694, 0.514, 7.393], [1.782, 5.214, 7.409], [0.981, 9.839, 7.205], [6.269, 3.656, 7.338], [5.344, 8.323, 7.461], [10.734, 2.093, 7.219], [-2.717, 6.687, 7.438], [-0.016, -0.031, 7.721], [-0.934, 4.613, 7.676], [-1.805, 9.321, 7.705], [3.598, 3.102, 7.712], [2.686, 7.756, 7.795], [8.138, 1.561, 7.718], [7.234, 6.227, 7.768], [1.603, 6.598, 8.659], [-2.018, 3.502, 8.604], [9.682, 1.148, 8.597], [-1.849, 2.189, 9.865], [1.385, 6.523, 10.377], [7.227, -1.069, 10.017], [3.701, 10.364, 9.514], [-8.079, 7.383, 10.334], [2.216, 9.389, 8.633], [7.022, 0.418, 8.587], [4.226, 7.41, 8.633], [-0.451, 1.565, 8.584], [-1.294, 6.134, 8.498], [1.515, -0.292, 8.554], [2.28, 10.762, 10.651], [3.099, 4.543, 8.57], [5.114, 9.843, 8.559], [-2.241, 5.086, 10.814], [-3.822, 5.744, 8.566], [7.686, 3.081, 8.557], [0.584, 4.273, 8.517], [-1.642, 0.635, 10.65], [-9.495, 6.526, 10.965], [2.59, 1.94, 8.558], [-6.769, 6.921, 11.183], [6.741, 7.728, 8.559], [-2.768, 8.158, 8.582], [5.142, 2.803, 8.522], [-0.318, 6.522, 10.945], [7.599, -2.63, 10.797], [1.172, 4.854, 11.03], [-6.458, 5.061, 8.501], [-0.223, 9.066, 8.622], [4.013, 9.007, 10.747], [5.923, -0.566, 10.894], [4.016, -0.105, 8.54], [-0.618, 4.81, 11.475], [8.951, 4.492, 9.816], [7.624, 4.731, 10.776], [-0.664, 4.768, 13.114], [9.299, 2.849, 10.638], [-0.692, 3.111, 10.894]], "held_atoms": [0, 1, 2, 3, 4, 5, 6, 7, 8, 9, 10, 11, 12, 13, 14, 15, 16, 17, 18, 19, 20, 21, 22, 23, 24, 25, 26, 27, 28, 29, 30, 31, 32, 33, 34], "kicked_atoms": [116, 140], "direction_of_the_kick": [0, 0, 1], "moves_of_over_0.2_Å_by_the_end_of_the_trial_at_19.17_eV": {"Al 106": [-0.02, 0.17, 0.17], "O 112": [0.34, 0.09, 0.19], "O 113": [-0.06, 0.23, 0.29], "Al 115": [-0.37, 0.07, 0.2], "Al 116": [0.6, 1.86, 6.06], "Al 117": [0.28, 0.07, -0.09], "Al 119": [-1.2, -0.7, -0.44], "O 120": [0.05, 0.17, -0.14], "F 121": [0.08, 0.12, 0.2], "F 124": [0.06, 0.26, -0.03], "F 126": [0.09, 0.28, -0.03], "O 128": [0.13, 0.05, 0.15], "F 129": [2.14, -0.77, 3.39], "F 134": [-1.83, 2.68, 4.33], "F 136": [-2.71, -0.96, 0.19], "F 140": [3.03, 0.08, 4.98], "F 141": [0.41, 1.14, 6.95], "F 142": [-1.06, -3.07, 2.2], "F 145": [-0.73, -0.3, -0.11], "F 146": [0.85, -1.14, 0.3], "Al 148": [-0.05, -1.81, 1.88], "Al 149": [-0.15, 0.0, -0.31], "F 150": [0.26, 0.32, -0.02], "F 151": [-1.68, -1.98, 0.81], "F 152": [-0.52, -0.01, -0.21], "F 153": [-0.76, 0.14, 0.65]}}, "run_times": ["r²SCAN relaxation in VASP (154 atoms): 872 s on 32 vCPUs (AMD EPYC).", "single point in VASP (r²SCAN), 7 runs (150 to 154 atoms): 128 to 2,873 s each on 32 vCPUs (AMD EPYC, Intel Xeon).", "single points of a free atom or molecule in VASP, in several spin states (r²SCAN), 4 runs (2 to 4 atoms): 44 to 83 s each on 16 vCPUs (AMD EPYC).", "a leg of a r²SCAN trajectory in VASP, 11 runs (154 atoms): 1,701 to 4,595 s each on 32 vCPUs (AMD EPYC, Intel Xeon).", "single points in VASP (r²SCAN, r²SCAN+rVV10, PBEsol, RPBE), 2 runs (152 to 154 atoms): 185 to 1,619 s each on 32 vCPUs (AMD EPYC, Intel Xeon).", "single points of a free atom or molecule in VASP, in several spin states (r²SCAN, r²SCAN+rVV10, PBEsol, RPBE) (2 atoms): 56 s on 16 vCPUs (AMD EPYC).", "r²SCAN single point in VASP, with Bader's charges by critic2 (154 atoms): 168 s on 32 vCPUs (AMD EPYC).", "single points in VASP (r²SCAN, HSE06), 2 runs (152 to 154 atoms): 903 to 2,505 s each on 32 vCPUs (AMD EPYC, Intel Xeon).", "single points of a free atom or molecule in VASP, in several spin states (r²SCAN, HSE06) (2 atoms): 55 s on 16 vCPUs (AMD EPYC)."]}